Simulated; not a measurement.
{"formula": "TaWB2", "space_group": "Pmc2_1", "property": "relaxed structure and formation energy", "method": {"name": "r²SCAN", "program": "dft", "known_error": "On alloys and other crystals with few anions or none in our tests, it missed measured formation enthalpies by 0.05 eV per atom and volumes by 1.5% on average. Its competing phases and elements may have used any of our builds. Put on one zero, their energies agreed within 0.13 meV per atom in nine of ten, but about one magnetic run in fifty ended in another state."}, "notes": ["A learned potential took the relaxation's first steps, and DFT finished it. No distortion of lower symmetry was looked for, except any that an order of spins or orbitals brings, so the crystal may be unstable against one.", "The values with spin–orbit coupling rest on a further run, with no atom moved. All the others leave it out.", "The hull is built from a list of measured and predicted phases of these elements, in the same method. Most of those were relaxed by a learned potential and then loosely by DFT, which in a few left the potential's cell as it was.", "In our tests the cohesive energies of 22 transition metals missed by 0.4 eV per atom on average, and a compound carries its elements' errors in proportion.", "The states at the Fermi level are averaged over about 0.1 eV.", "A label such as B1 counts that element's sites, in the structure's order.", "The formation energy is relative to bcc Ta, bcc W and α-rhombohedral B."], "structure": {"cell": {"a": 3.128, "b": 4.584, "c": 6.01}, "sites": [["Ta", "2a", 0, 0.1287, 0], ["W", "2b", 0.5, 0.3684, 0.3508], ["B", "2a", 0, 0.3578, 0.6402], ["B", "2b", 0.5, 0.1522, 0.7079]], "relaxed_in": "r²SCAN", "before_relaxation": {"source": "a calculated one from the Alexandria database", "space_group": "Pmc2_1", "cell": {"a": 3.134, "b": 4.618, "c": 6.058}, "sites": [["Ta", "2a", 0, 0.1292, 0], ["W", "2b", 0.5, 0.3673, 0.3512], ["B", "2a", 0, 0.3563, 0.6404], ["B", "2b", 0.5, 0.1538, 0.7074]]}}, "values": {"formation_energy_eV_per_atom": -0.634, "energy_above_hull_meV_per_atom": 8, "cohesive_energy_eV_per_atom": 7.71, "band_gap_eV": 0.0, "states_at_fermi_level_per_eV_per_atom": 0.36, "unenhanced_sommerfeld_coefficient_mJ_per_K2_per_mol_of_atoms": 0.85, "density_g_per_cm3": 14.89, "volume_Å3_per_atom": 10.77, "magnetic_order": "none", "formation_energy_with_spin_orbit_eV_per_atom": -0.628, "band_gap_with_spin_orbit_eV": 0.0, "states_at_fermi_level_with_spin_orbit_per_eV_per_atom": 0.34, "dimensions_of_bonding": 3, "is_polar": true, "nearest_neighbours_Å": {"B–B": 1.87, "W–B": 2.34, "Ta–B": 2.35}, "neighbours": {"Ta": "7 B at 2.35 to 2.50 Å, 6 W (2 at 2.85, 2 at 2.91 and 2 at 2.93 Å) and 4 Ta (2 at 3.13 and 2 at 3.23 Å)", "W": "7 B at 2.34 to 2.54 Å, 6 Ta (2 at 2.85, 2 at 2.91 and 2 at 2.93 Å) and 4 W (2 at 3.13 and 2 at 3.24 Å)", "B1": "2 B at 1.87 Å (113° apart), 4 W (2 at 2.34 and 2 at 2.37 Å) and 3 Ta (1 at 2.38, 1 at 2.40 and 1 at 2.50 Å)", "B2": "2 B at 1.87 Å (113° apart), 4 Ta (2 at 2.35 and 2 at 2.38 Å) and 3 W (2 at 2.36 and 1 at 2.54 Å)"}, "lowest_mixture_of_other_formulas": [{"formula": "Ta3WB4", "space_group": "Pm", "share_of_atoms": 0.667, "formation_energy_eV_per_atom": -0.764, "structure_is_by_analogy": true}, {"formula": "WB", "space_group": "I4_1/amd", "share_of_atoms": 0.333, "formation_energy_eV_per_atom": -0.379, "structure_is_from": "the Materials Project"}], "energy_above_that_mixture_meV_per_atom": 2}, "notes_on_the_results": {"notes": ["The crystal lies 8 meV per atom above another structure of this formula, one built by analogy with a form of TaMoB₂, in space group Amm2. That structure has a formation energy of −0.642 eV per atom and 10.8 Å³ per atom, and is listed with 4 atoms in its primitive cell. On its own mesh of k-points, that structure's gap is zero in r²SCAN.", "The relaxed crystal is itself among the listed phases, one from Alexandria.", "No lower state came from starting with parallel or opposed spins."]}, "run_times": {"relaxation_and_ground_state": ["The learned potential PET-MAD, first guess at the structure, which DFT may not use (8 atoms): 18 s on 4 vCPUs (AMD EPYC).", "r²SCAN single point, 8 runs (8 atoms): from 9 s (360 k-points, light settings) to 21 s (360 k-points, spin-polarised, light settings) on 4 vCPUs (AMD EPYC), summing to 1.9 min.", "r²SCAN single point, 4 runs (16 atoms, spin-polarised, light settings): from 11 s to 12 s (both of those: 192 k-points) on 16 vCPUs (AMD EPYC), summing to 47 s.", "r²SCAN relaxation, 2 runs (8 atoms): 9 s (420 k-points, 7 steps) and 12 s (1,008 k-points, 4 steps) on 16 vCPUs (AMD EPYC).", "r²SCAN single point with band energies (8 atoms, 540 k-points, bands at 420 k-points): 11 s on 16 vCPUs (AMD EPYC).", "r²SCAN single point with density of states (8 atoms, 315 k-points, 2,520-point k-mesh for the density of states): 9 s on 16 vCPUs (AMD EPYC).", "r²SCAN+SOC single point with density of states (8 atoms, 315 k-points, 2,520-point k-mesh for the density of states): 25 s on 16 vCPUs (AMD EPYC).", "Together these used 39 vCPU-minutes."]}}